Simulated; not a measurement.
{"formula": "Y3Ru2Ge7", "space_group": "Cmmm", "property": "electric field gradients and quadrupole couplings", "method": {"name": "r²SCAN", "program": "dft", "known_error": "In our tests on 74 crystals, 83 quadrupole couplings of various elements lay typically 10% from the measured ones, and within 25% four times in five, though small ones can be far off."}, "notes": ["The gradients are for atoms at rest. Vzz is the tensor's principal value of largest size. A coupling is the size of eQVzz/h, for the isotope's tabulated quadrupole moment Q (Stone, IAEA, INDC(NDS)-0833, 2021). A site's number counts its element's sites in the structure's order."], "caution": "Some of these results are doubtful; see the notes after them.", "structure": {"cell": {"a": 4.333, "b": 25.327, "c": 4.259}, "sites": [["Y", "2a", 0, 0, 0], ["Y", "4j", 0, 0.3164, 0.5], ["Ru", "4i", 0, 0.1276, 0], ["Ge", "2c", 0.5, 0, 0.5], ["Ge", "4i", 0, 0.2221, 0], ["Ge", "4i", 0, 0.414, 0], ["Ge", "4j", 0, 0.0848, 0.5]], "relaxed_in": "r²SCAN", "starting_structure": "a calculated one from the Alexandria database"}, "values": {"sites": {"Y1": {"Vzz_1e21_V_per_m2": -5.42, "asymmetry": 0.24}, "Y2": {"Vzz_1e21_V_per_m2": 0.76, "asymmetry": 0.84}, "Ru": {"Vzz_1e21_V_per_m2": -2.68, "asymmetry": 0.66, "isotope": "101Ru", "quadrupole_coupling_size_MHz": 29.8, "highest_NQR_line_MHz": 8.33}, "Ge1": {"Vzz_1e21_V_per_m2": 6.38, "asymmetry": 0.07, "Vzz_axis": "along b", "isotope": "73Ge", "quadrupole_coupling_size_MHz": 30.2, "highest_NQR_line_MHz": 5.03}, "Ge2": {"Vzz_1e21_V_per_m2": 11.4, "asymmetry": 0.66, "Vzz_axis": "along a", "isotope": "73Ge", "quadrupole_coupling_size_MHz": 54.0, "highest_NQR_line_MHz": 8.68}, "Ge3": {"Vzz_1e21_V_per_m2": 18.2, "asymmetry": 0.44, "Vzz_axis": "along c", "isotope": "73Ge", "quadrupole_coupling_size_MHz": 86.3, "highest_NQR_line_MHz": 14.2}, "Ge4": {"Vzz_1e21_V_per_m2": 19.9, "asymmetry": 0.37, "Vzz_axis": "along a", "isotope": "73Ge", "quadrupole_coupling_size_MHz": 94.3, "highest_NQR_line_MHz": 15.5}}}, "ground_state": {"method": "r²SCAN", "program": "dft", "energy_above_hull_meV_per_atom": 50, "magnetic_order": "none"}, "notes_on_the_results": {"notes": ["By Löwdin's projections, Ge2's p orbital along the axis of Vzz holds 0.85 electrons, and the two across it 1.07 each on average; Ge3's p orbital along the axis of Vzz holds 0.75 electrons, and the two across it 0.98 each on average; Ge4's p orbital along the axis of Vzz holds 0.72 electrons, and the two across it 0.98 each on average. These counts move charge from anions to cations, so they compare only between sites with like neighbours, and to about 0.03 electron. In our tests such counts followed large changes of a gradient, but not always those of about 10%.", "At Y1, Y2 and Ru, a coarser mesh of k-points may change the gradient by up to a quarter, or by 0.04 × 10²¹ V/m² where it is small.", "Where the asymmetry is near 1, Vzz's sign and axis say little."]}, "run_times": {"this_property": ["r²SCAN single point with electric field gradients, 2 runs (12 atoms): 14 s (384 k-points) and 19 s (810 k-points) on 16 vCPUs (AMD EPYC).", "r²SCAN single point (12 atoms, 384 k-points): 17 s on 16 vCPUs (AMD EPYC).", "Together these used 13 vCPU-minutes."]}}